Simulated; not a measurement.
{"formula": "Ba2CoMnAl2F14", "space_group": "C2/c", "property": "relaxed structure and formation energy", "method": {"name": "r²SCAN+U (U = 2.3 eV on Co and 1.7 eV on Mn)", "program": "dft", "known_error": "On oxides and halides with a U in our tests, it missed measured formation enthalpies by 0.03 eV per atom and volumes by 1% on average. Its competing phases and elements may have used any of our builds. Put on one zero, their energies agreed within 0.13 meV per atom in nine of ten, but about one magnetic run in fifty ended in another state."}, "notes": ["A learned potential took the relaxation's first steps, and DFT finished it. No distortion of lower symmetry was looked for, except any that an order of spins or orbitals brings, so the crystal may be unstable against one.", "The hull is built from a list of measured and predicted phases of these elements, in the same method. Most of those were relaxed by a learned potential and then loosely by DFT, which in a few left the potential's cell as it was.", "The energies of the metals with a U, and of O₂, F₂ and Cl₂, each have a shift that is fitted to measured formation enthalpies.", "In our tests on fluorides of Cr and Co, the method favoured the metal's higher valence by about 0.2 eV per metal atom, which bears on the energy above the hull.", "A label such as F1 counts that element's sites, in the structure's order.", "In our tests on five chlorides and bromides, the gap in r²SCAN with a U was up to 1.5 eV too narrow. We have tested no fluoride, whose gap may be several eV too narrow.", "r²SCAN+U can choose the wrong magnetic order, or give one to a crystal that really has none."], "caution": "Some of these results are doubtful; see the notes after them.", "structure": {"cell": {"a": 13.656, "b": 5.175, "c": 14.365, "beta": 91.39}, "sites": [["Ba", "8f", 0.1904, 0.4613, 0.1198], ["Co", "4a", 0, 0, 0], ["Mn", "4e", 0, 0.9497, 0.25], ["Al", "8f", 0.1173, 0.5046, 0.3754], ["F", "8f", 0.0043, 0.4073, 0.6581], ["F", "8f", 0.0616, 0.0657, 0.126], ["F", "8f", 0.0799, 0.3222, 0.4756], ["F", "8f", 0.1199, 0.2281, 0.3003], ["F", "8f", 0.1222, 0.207, 0.952], ["F", "8f", 0.1607, 0.2895, 0.7818], ["F", "8f", 0.2418, 0.4507, 0.4139]], "relaxed_in": "r²SCAN+U (U = 2.3 eV on Co and 1.7 eV on Mn)", "before_relaxation": {"source": "a calculated one from the Materials Project", "space_group": "C2/c", "cell": {"a": 13.84, "b": 5.266, "c": 14.618, "beta": 91.5}, "sites": [["Ba", "8f", 0.189, 0.4539, 0.1204], ["Co", "4a", 0, 0, 0], ["Mn", "4e", 0, 0.9431, 0.25], ["Al", "8f", 0.1178, 0.4985, 0.3756], ["F", "8f", 0.0029, 0.4118, 0.6578], ["F", "8f", 0.06, 0.0583, 0.1244], ["F", "8f", 0.0805, 0.315, 0.476], ["F", "8f", 0.1176, 0.2227, 0.2998], ["F", "8f", 0.1237, 0.2176, 0.9524], ["F", "8f", 0.162, 0.2969, 0.7821], ["F", "8f", 0.2414, 0.4399, 0.4121]]}}, "values": {"formation_energy_eV_per_atom": -3.661, "energy_above_hull_meV_per_atom": 0, "band_gap_eV": 4.02, "gap_is_direct": true, "least_direct_gap_eV": 4.02, "density_g_per_cm3": 4.64, "volume_Å3_per_atom": 12.68, "magnetic_order": "ferrimagnetic", "kind_of_order_is_decided_in_this_method": false, "net_moment_μB_per_formula_unit": 2.0, "dimensions_of_bonding": 3, "is_polar": false, "nearest_neighbours_Å": {"Al–F": 1.78, "Co–F": 2.01, "Mn–F": 2.08, "Ba–F": 2.7}, "neighbours": {"Ba": "12 F at 2.70 to 3.13 Å [distorted BaF₁₂ anticuboctahedron; 1 more F at 3.59 Å]", "Co": "6 F (2 at 2.01, 2 at 2.03 and 2 at 2.11 Å) [CoF₆ octahedron, angles 84 to 96°]", "Mn": "8 F at 2.08 to 2.55 Å", "Al": "6 F at 1.78 to 1.85 Å [AlF₆ octahedron, angles 86 to 94°]", "F1": "1 Al at 1.78 Å, 1 Mn at 2.27 Å (Al–F–Mn 109°) and 1 Ba at 2.70 Å", "F2": "1 Co at 2.01 Å, 1 Mn at 2.08 Å (Co–F–Mn 124°) and 1 Ba at 2.70 Å", "F3": "1 Al at 1.80 Å, 1 Co at 2.03 Å (Al–F–Co 137°) and 1 Ba at 2.77 Å", "F4": "1 Al at 1.79 Å, 1 Mn at 2.29 Å (Al–F–Mn 132°) and 2 Ba at 3.04 and 3.13 Å", "F5": "1 Al at 1.85 Å, 1 Co at 2.11 Å (Al–F–Co 126°) and 2 Ba at 2.88 and 2.92 Å", "F6": "1 Al at 1.83 Å, 1 Mn at 2.55 Å and 2 Ba at 2.70 and 2.77 Å", "F7": "1 Al at 1.80 Å and 3 Ba (1 at 2.74, 1 at 2.85 and 1 at 3.09 Å)"}, "shortest_distances_of_other_pairs_Å": {"Mn–Al": 3.31, "Co–Al": 3.53, "Ba–Al": 3.53, "Co–Mn": 3.6, "Ba–Co": 3.9}, "lowest_mixture_of_other_formulas": [{"formula": "BaMnAlF7", "space_group": "C2/c", "share_of_atoms": 0.5, "formation_energy_eV_per_atom": -3.749, "structure_is_from": "the Materials Project"}, {"formula": "BaAlF5", "space_group": "P2_12_12_1", "share_of_atoms": 0.35, "formation_energy_eV_per_atom": -4.084, "structure_is_from": "the Materials Project"}, {"formula": "CoF2", "space_group": "P4_2/mnm", "share_of_atoms": 0.15, "formation_energy_eV_per_atom": -2.363, "structure_is_from": "the Materials Project"}], "energy_above_that_mixture_meV_per_atom": -2}, "notes_on_the_results": {"notes": ["Through its 12 F, Ba shares faces with 1 Ba and 2 Al, edges with 3 Ba, 1 Co, 3 Mn and 2 Al, and corners with 2 Ba, 2 Co and 1 Al. Through its 6 F, Co shares edges with 2 Ba, and corners with 4 Ba, 2 Mn and 4 Al. Through its 8 F, Mn shares edges with 6 Ba and 2 Al, and corners with 2 Co and 2 Al. Through its 6 F, Al shares faces with 2 Ba, edges with 2 Ba and 1 Mn, and corners with 1 Ba, 2 Co and 1 Mn.", "The formation energy is relative to bcc Ba, Co's fitted energy, Mn's fitted energy, fcc Al and F₂'s fitted energy.", "No other structure of this formula was found to lie lower.", "The magnetic order is undecided, since the lowest states are too close to rank with confidence.", "Occupations of the d shells' natural orbitals, out of 1 for each spin, with U = 2.3 eV on Co and 1.7 eV on Mn: Co, majority 1.00 × 5 and minority 1.00 × 2, 0.10, 0.07, 0.03; Mn, majority 1.00 × 4, 0.99 and minority 0.06, 0.05, 0.03 × 2, 0.02.", "The electrons with a U may settle in several states, and this is the lowest that a search found in this cell.", "The band gap is direct, at the zone-boundary point k = (0.5, 0.5, 0). Both edges of the gap belong to the majority spin. The conduction bands are as low at Γ, to within 0.01 eV. Here k is in the reciprocal axes of the conventional cell."]}, "run_times": {"relaxation_and_ground_state": ["The learned potential PET-OMat, first guess at the structure, which DFT may not use (40 atoms): 11 s on 4 vCPUs (AMD EPYC).", "r²SCAN+U single point, 22 runs (spin-polarised): from 9 s (40 atoms, 12 k-points, light settings) to 83 s (80 atoms, 48 k-points) on 16 vCPUs (AMD EPYC), summing to 10 min.", "r²SCAN+U search for the lowest filling of the orbitals, 2 runs (40 atoms, 9 k-points, spin-polarised, light settings): 52 s to 11 min each on 4 vCPUs (AMD EPYC).", "r²SCAN+U relaxation (40 atoms, 24 k-points, spin-polarised, 5 steps): 34 s on 16 vCPUs (AMD EPYC).", "r²SCAN+U single point with band energies, 2 runs (40 atoms, 96 k-points, spin-polarised): 68 s (bands at 37 k-points) and 83 s (bands at 52 k-points) on 16 vCPUs (AMD EPYC).", "Together these used 4.3 vCPU-hours."]}}